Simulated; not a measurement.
{"formula": "Ni7Si3", "space_group": "C2/m", "property": "optical response and colour of a metal", "method": {"name": "r²SCAN", "program": "dft", "known_error": "In our tests on 21 metals, its reflectance near 633 nm missed the measured one by 4 percentage points in the median, but by 19 to 28 in copper, TiN and AuAl₂, and in an earlier test by 38 in VN."}, "notes": ["The spectrum is that of independent particles, without local fields or spin–orbit coupling. The free electrons' damping isn't calculated, but taken as 0.1 eV. The transitions between bands are smeared by 0.1 eV, and their lifetimes, which would smooth peaks and dips, are left out.", "A reflectance is a flat surface's at normal incidence, and the colour is that of its mirror reflection in daylight. They and ε are means over polarisations. The film is free-standing and has that mean ε, and the sunlight is AM1.5G. The sphere is far smaller than the wavelength, and a value for a range is a mean over photon energy.", "The lowest plasmon is taken as the first energy at which ε₁ rises through zero with an ε₂ under 2, or under 5 if that zero is sharp. The strongest peak of energy loss can lie far higher. Over 8 eV ε₁ often grazes zero, so the plasmon can be many eV wide, and another zero could have counted. Its energy hasn't been tested against measurement."], "structure": {"cell": {"a": 12.274, "b": 3.639, "c": 4.881, "beta": 103.72}, "sites": [["Ni", "2a", 0, 0, 0], ["Ni", "4i", 0.2067, 0, 0.6419], ["Ni", "4i", 0.3784, 0, 0.1253], ["Ni", "4i", 0.4162, 0, 0.6503], ["Si", "2c", 0, 0, 0.5], ["Si", "4i", 0.191, 0, 0.1609]], "relaxed_in": "r²SCAN", "starting_structure": "a calculated one from the Alexandria database"}, "values": {"unscreened_plasma_energy_of_free_electrons_eV": 3.84, "least_unscreened_plasma_energy_over_polarisations_eV": 3.18, "polarisation_of_plasmon_and_onset": "in the direction in which the crystal conducts best", "lowest_plasmon_eV": 20.79, "interband_onset_eV": null, "reflectance_percent": {"450 nm": 49, "550 nm": 54, "633 nm": 58, "650 nm": 58}, "permittivity_at_633_nm": {"ε1": -3.9, "ε2": 19}, "interband_ε2": {"0.5 eV": 48, "0.75 eV": 50, "1 eV": 42, "1.25 eV": 31, "1.5 eV": 28, "2 eV": 19, "3 eV": 9.9, "5 eV": 7.9}, "plasmonic_quality_−ε1/ε2_at_633_nm": 0.2, "colour_CIELAB": {"L*": 79, "a*": 1, "b*": 6, "C*": 6}, "sunlight_absorbed_by_an_opaque_piece_percent": 41, "daylight_through_a_10_nm_film_percent": 27, "width_of_hyperbolic_range_eV": 0.0, "absorption_of_a_small_sphere_in_water_um2_per_um3": {"400 to 700 nm": 19, "700 to 1350 nm": 4.8}, "mean_interband_ε2_from_800_to_2500_nm": 40}, "ground_state": {"method": "r²SCAN", "program": "dft", "energy_above_hull_meV_per_atom": 32, "magnetic_order": "none"}, "notes_on_the_results": {"notes": ["The free electrons' plasma energy is 3.84 eV (4.4 perpendicular to the bc plane, 3.8 along b and 3.2 along c). The plasmon is given for light polarised in the direction in which the crystal conducts best. That polarisation's ε₁ first rises through zero at 3.14 eV, but with an ε₂ of 8.3 that is too damped to count as a plasmon. The lowest zero that is sharp, or has little loss, is the plasmon at 20.79 eV.", "Up to 8 eV, the mean ε₂ of the transitions between bands has a local peak of 9.6 at 5.8 eV. For light polarised in the direction in which the crystal conducts best, the ε₂ of the transitions between bands is already over 1 at 0.3 eV, the lowest energy that is looked at, so no onset is given. A clear window, in which it stays under 1 just above the plasmon, is looked for only where the plasmon lies under 5 eV.", "The absorption of a small sphere of it in water has no strong, clear peak between 0.5 and 5 eV. The sphere's plasmon needs ε₁ near −3.5 and a small ε₂.", "From 6.01 eV to 7.11 eV, ε₁ is negative for one polarisation and positive for another, and that is the widest of several such stretches. But to count as hyperbolic it has to be larger in size than ε₂ in both, and no such range is 0.05 eV wide. Within that stretch it comes nearest at 6.88 eV, where ε is −1.1 + 8.2i nearly perpendicular to the ab plane and 1.1 + 8.4i at 4° from a."]}, "run_times": {"this_property": ["r²SCAN single point with independent-particle optics (10 atoms, 576 k-points, 71 empty bands): 51 min on 4 vCPUs (Intel Xeon)."]}}